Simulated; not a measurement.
{"formula": "BiAl2S4", "space_group": "P4/nnc", "property": "point defect", "of": {"defect": "Br on S's site"}, "method": {"name": "r²SCAN supercell at one k-point, searched from several starting structures in PBEsol, corrected for its size, and set against HSE06's band edges", "program": "VASP 6.6.1, with our DFT code for the band edges and the permittivity, and pydefect 0.10.1 for the correction", "known_error": "Twenty donors' levels were 0.15 eV from measured ones on average, but the seven deeper than 0.1 eV were 0.4 off and the worst 1.4; formation energies were 0.5 eV off for Schottky and Frenkel pairs, nearly all in halides, and a like calculation of neutral oxygen vacancies was 0.8 eV off."}, "notes": ["Charges from +1 to −1 were calculated, in a supercell of 56 atoms whose images lie 10.8 Å apart. There, at one mean-value k-point, away from Γ, VASP relaxed ten defect structures with PBEsol, and then, with r²SCAN, the best at each charge that the defect held. A relaxation stops, often at its first step in the second functional, once it is predicted to gain under 4 meV more in the first or 8 meV in the second, and that gain is counted. One that runs out of steps may have up to 50 meV left. The size correction (after Kumagai and Oba) uses a static permittivity of 7.6 to 15.8 by axis.", "The remaining notes are on the crystal's structure and ground state.", "Without spin–orbit coupling, the gap in r²SCAN of a compound of Pb, Bi or Po can be far wider than the real one, as it is in PbTe and Bi₂Te₃.", "With spin–orbit coupling a gap in r²SCAN is usually too narrow, so it needn't be nearer the real one than the gap without."], "caution": "Some of these results are doubtful; see the notes after them.", "structure": {"origin_choice": 2, "cell": {"a": 7.621, "c": 11.944}, "sites": [["Bi", "4e", 0.25, 0.25, 0.1188], ["Al", "4c", 0.25, 0.75, 0.75], ["Al", "4d", 0.25, 0.75, 0], ["S", "16k", 0.0895, 0.5944, 0.6251]], "relaxed_in": "r²SCAN", "starting_structure": "a calculated one from the Materials Project"}, "values": {"host_band_gap_eV": 3.38, "stable_charges": [1, 0, -1], "transition_levels": [{"charges": "+1/0", "above_valence_band_eV": 2.31, "below_conduction_band_eV": 1.07, "kind": "electron localised at the defect"}, {"charges": "0/-1", "above_valence_band_eV": null, "below_conduction_band_eV": null}], "formation_energy_with_fermi_level_at_valence_band_top_eV": {"+1": -0.96, "0": 1.34, "-1": 4.14}, "formation_energy_with_fermi_level_in_mid_gap_eV": 0.72, "growth_for_these_energies": {"favours_the_defect": "most", "chemical_potentials_from_elements_at_0_K_eV": {"Br": -1.16, "S": -0.93}, "in_equilibrium_with": ["elemental Bi", "solid AlSBr from Alexandria"]}, "unpaired_electrons": {"+1": 0, "0": 1, "-1": 0}, "capture_of_a_carrier": {"charge_before": 0, "captures": "hole", "zero_phonon_line_eV": 2.31, "relaxation_energy_eV": 0.88, "mean_phonon_energy_meV": 25, "huang_rhys_factor": 36.0, "classical_barrier_to_nonradiative_capture_eV": 0.57, "emission_peak_if_radiative_eV": 1.42, "emission_width_at_300_K_eV": 0.52}}, "ground_state": {"method": "r²SCAN", "program": "our DFT code", "energy_above_hull_meV_per_atom": 0, "magnetic_order": "none"}, "notes_on_the_results": {"notes": ["Aligned by the mean electrostatic potential, HSE06's valence-band top lies 0.30 eV below r²SCAN's, and its conduction-band bottom 0.11 eV above r²SCAN's, whose gap is 2.97 eV with the supercell's settings. These values leave out spin–orbit coupling, which narrows the ground state's gap by 0.96 eV. Unless it is said below, a deep level stays put while those edges move, so its depth changes by that edge's shift.", "At the level (+1/0) the electron is localised on a single Bi (one with 1 Bi, 1 Br and 3 S neighbours). Its energy is taken from the orbital that it fills, in the distorted cell with that orbital empty, since r²SCAN would spread it out, and moves with the conduction-band bottom from r²SCAN to HSE06. The level (0/−1) isn't settled, since if the localised electron comes out too deep, it comes out too near the conduction band. The crossing (+1/−1) doesn't depend on that, and lies 2.55 eV above the valence-band top.", "At a charge of +1, it has 2 Al at 2.48 Å, where S had 2 Al at 2.27 Å. At a charge of −1, it has 2 Al at 2.38 to 2.84 Å, where S had 2 Al at 2.27 Å, and lies 1.3 Å off the site. At a charge of 0 the defect has the localised electron. 67% of its orbital is on one Bi, with 15% on one S and 6% on one Br nearby. The Bi's 3 bonds to S, of 2.65 to 2.85 Å, lengthen by between 0.01 and 0.51 Å, its bond to Bi, of 3.15 Å, shortens by 0.10 Å, and its bond to Br, of 3.25 Å, lengthens by 0.23 Å.", "At a charge of 0 the defect can capture a hole from the valence-band top, which frees 2.31 eV. The atoms then move, by 5.2 amu^½ Å in mass-weighted distance, and give 0.88 eV to phonons, so the emission peaks at 1.42 eV. Of that relaxation, 0.17 eV is the correction for the cell's size, mostly for the ions' polarisation beyond it. The motion and its forces are only those within the cell. By the forces that set off that motion, the phonons' mean energy is 25 meV, and so the Huang–Rhys factor is 36. That makes the band 0.35 eV wide at half its height in the cold, and 0.52 eV at 300 K. The two states' parabolas cross 0.57 eV up, which is the classical barrier to capture without light. Any error in HSE06's gap passes into these energies. Stiff modes rule the phonons' mean energy, so the Huang–Rhys factor is a lower bound. The hole is taken from its band's edge, though by this method it first traps itself in this crystal, by 0.30 eV, which would lower the zero-phonon line by as much. In our tests in GaN, this method's emission peaks were 0.15 to 0.9 eV too low.", "By this method an electron also traps itself in the perfect crystal, by 0.44 eV, so no more than the rest of its depth binds it to the defect.", "These numbers aren't settled, and are only for information. Counted from the valence-band top, the runs put the level (0/−1) at 2.80 eV.", "Br₂ is taken as no richer than at 1000 K and 1 bar, and all else is at 0 K. With the Fermi level less than 0.96 eV above the valence-band top its energy is below zero, so it would form until it had pushed the Fermi level back.", "The charge 0 is stable by only 0.24 eV, which is within this method's error, so it may not be stable at all. Only the nearest neighbours are listed, so longer bonds may be left out. In such a compound of Bi, HSE06's gap may be too wide as well as too narrow, and the levels' depths err with it. The edges' error also passes into the formation energies of charged states, and of those with a shallow or localised carrier."]}, "run_times": {"this_property": ["Our DFT code, r²SCAN single point (28 atoms, 18 k-points): 14 s on 4 vCPUs (AMD EPYC).", "Our DFT code, HSE06 single point with band energies (28 atoms, 18 k-points, bands at 4 k-points): 2.2 min on 32 vCPUs (AMD EPYC).", "Our DFT code, r²SCAN single point with band energies (28 atoms, 32 k-points, bands at 4 k-points): 23 s on 4 vCPUs (AMD EPYC).", "Our DFT code, r²SCAN DFPT Γ-point phonons, permittivity and Born charges with their ground state (28 atoms, 18 k-points, further k-points of its own for the field's response): 62 s on 16 vCPUs (AMD EPYC).", "pydefect, finite-size charge corrections, 23 runs: 2 to 4 s each on 4 vCPUs, summing to 64 s.", "Its runs, timed or not, include those on the perfect crystal, and any on an element, but not those behind its hull of competing phases."]}}